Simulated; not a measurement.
{"formula": "RaMnO2Br", "space_group": "Cmcm", "property": "effective masses", "method": {"name": "r²SCAN+U without spin–orbit coupling or phonons, as the bare bands' conductivity masses, averaged over each edge's carriers at 300 K", "program": "The DFT code and BoltzTraP2 26.3.1"}, "notes": ["A carrier's mass is the harmonic mean over directions.", "The distance to the next band is the least at one k-point, among the states within 0.1 eV of the edge.", "The moments are held in their order, which a real crystal may have lost at 300 K. Another order, even of nearly the same energy, can halve or double a heavy mass.", "Values are capped at 50 mₑ. A heavier mass is only rough, and the interpolation's noise can make it far too light.", "These masses can depend strongly on the U, and with the same U two codes differed by a quarter in one of our tests. Real carriers in such a crystal may hop as small polarons, which are left out.", "Coordinates of k are in the reciprocal axes of the conventional cell.", "The remaining notes are on the crystal's structure and ground state.", "Nearly all the compounds of Ra from which the hull is built are copies of like elements' compounds, so a missing competing phase is likelier than usual.", "In our tests on oxides, the gap in r²SCAN with a U missed measured ones by 0.5 eV on average, and was about as often too wide as too narrow.", "r²SCAN+U can choose the wrong magnetic order, or give one to a crystal that really has none."], "caution": "Some of these results are doubtful; see the notes after them.", "values": {"electron_mass_mₑ": 2.4, "electron_masses_by_direction_mₑ": {"along c": 0.93, "along a": 5.4, "along b": "over 50"}, "electron_density_of_states_mass_mₑ": 5.8, "effective_density_of_conduction_states_at_300_K_per_cm3": 3.5e+20, "conduction_bottom_at": "zone-boundary point k = (0.5, 0.5, 0.5)", "distance_to_the_next_conduction_band_of_its_spin_eV": 0.44, "hole_mass_mₑ": 5.4, "hole_masses_by_direction_mₑ": {"along c": 2.0, "along a": 18, "along b": "over 50"}, "hole_density_of_states_mass_mₑ": 9.1, "effective_density_of_valence_states_at_300_K_per_cm3": 6.9e+20, "valence_top_at": "zone-boundary point k = (0.5, 0.5, 0.5)", "distance_to_the_next_valence_band_of_its_spin_eV": 0.12}, "structure": {"cell": {"a": 6.149, "b": 13.835, "c": 5.544}, "sites": [["Ra", "4c", 0, 0.1188, 0.25], ["Mn", "4c", 0, 0.4956, 0.25], ["O", "8e", 0.2908, 0, 0], ["Br", "4c", 0, 0.7323, 0.25]], "relaxed_in": "r²SCAN+U (U = 1.7 eV on Mn)", "starting_structure": "a guess, made by putting other elements into another crystal's structure, with its cell estimated from like compounds, by learned potentials and a fit to DFT's volumes"}, "ground_state": {"method": "r²SCAN+U", "program": "dft", "energy_above_hull_meV_per_atom": 0, "magnetic_order": "antiferromagnetic"}, "notes_on_the_results": {"notes": ["The conduction band comes within 0.02 eV of its bottom at a point near k = (0.44, 0, 0.5) too.", "Electrons, whose edge lies at the zone-boundary point k = (0.5, 0.5, 0.5): 0.93 mₑ along c, 5.41 along a and 220 along b, with a harmonic mean of 2.37. Their band comes within 0.02 eV of that edge at a point near k = (0.44, 0, 0.5), where the gap counts as direct. Their density-of-states mass, with all bands and valleys, is 5.84 mₑ. At the edge's own wavevector, the next band of its spin lies 0.65 eV higher. Among the states within 0.1 eV of the edge, that vertical distance falls to about 0.44 eV.", "The valence band comes within 0.02 eV of its top at a point near k = (0.44, 0, 0.5) too.", "Holes, whose edge lies at the zone-boundary point k = (0.5, 0.5, 0.5): 2.05 mₑ along c, 18.0 along a and 110 along b, with a harmonic mean of 5.43. Their band comes within 0.02 eV of that edge at a point near k = (0.44, 0, 0.5), where the gap counts as direct. Their density-of-states mass, with all bands and valleys, is 9.15 mₑ. At the edge's own wavevector, the next band of its spin lies 0.28 eV lower. Among the states within 0.1 eV of the edge, that vertical distance falls to about 0.12 eV.", "HSE06 puts the conduction bottom at Γ, so the electrons' masses may differ from these.", "HSE06 puts the valence top at zone-boundary point k = (0, 1, 0.5), so the holes' masses may differ from these."], "on_the_method": {"known_error": "We have no test on magnets or on bands as narrow as its holes', whose masses depend strongly on the functional and the U, and whose real carriers often hop as small polarons."}}, "run_times": {"this_property": ["r²SCAN+U single point with band energies, 5 runs (10 atoms, 160 k-points, spin-polarised): from 37 s (bands at 242 k-points) to 2.9 min (bands at 320 k-points) on 16 vCPUs, summing to 7.2 min.", "r²SCAN+U single point with band energies (10 atoms, 160 k-points, bands at 2 k-points, spin-polarised): 91 s on 4 vCPUs (Intel Xeon).", "BoltzTraP2, band interpolation and Boltzmann transport (10 atoms, 12 bands, 521 irreducible k-points): 7 s on 4 vCPUs (AMD EPYC).", "Together these used 2.0 vCPU-hours."]}}